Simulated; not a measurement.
{"material": "amorphous SiO₂/largely crystalline HfO₂ with an oxide layer of 50% Ce and 50% Gd", "family": "dipole layers between amorphous silica and largely crystalline hafnia", "design": {"dopant": "Ce", "codopant": "Gd", "share": 50}, "added_cations_1e14_per_cm2": {"Ce": 3.63, "Gd": 3.63}, "method": "Learned potentials made this structure. NEP89 quenched the two films, and PET-MAD relaxed them, and then, with every mass set to 25 u, melted the middle of the stack at 5000 K, held it at 3200 K for 4.5 ps, cooled it to 1400 K in 9 ps and then to 100 K, and relaxed it. r²SCAN in VASP at 420 eV (PAW, Γ point, dipole correction) then relaxed it for up to 12 steps, towards 0.12 eV/Å. Atoms tagged 0 stayed where the potentials put them, and those tagged 2 moved as one body. A threshold shift is the vacuum step of a blank, which is the same stack with a layer of HfO₂, less this stack's. The learned potential is poor for open 4f shells, so it melted Y in place of Gd, and only the DFT relaxation tells the two apart. There Gd is trivalent, with its 4f electrons held in the core, so their levels are left out of the gap. Our DFT code has no PAW file of Eu, Gd or Yb with 4f in the core, so VASP calculated these cells. The undoped ones are our DFT code's.", "check_against_measurements": "This method missed its check: for six elements, differences between mean shifts were 0.32 V off, where 0.25 was allowed and predicting no change gives 0.44. That supports a large change's direction, and not its size. The other quantities are unchecked. No measured shift was compared for Ce. Measured with Gd alone, in other stacks: about −0.35 V from a cap of unknown dose, though +0.11 V without the gate's silicon overlayer (Caraveo-Frescas et al., Applied Physics Letters, 2012).", "limits": "There is no silicon channel, gate metal or fixed charge, and the layer was put at the interface by hand. The potentials have no explicit long-range electrostatics. PET-MAD's energies favour large dipoles more than r²SCAN's do, so it probably exaggerates differences between layers. The slab's free faces can set its gap. The melt's height is fixed by an assumed volume for each oxide, which the added thickness mostly repeats.", "note": "This is one small glass. Its step scatters from glass to glass by 0.6 to 1.2 V, depending on the layer, so only the mean of many is a prediction. A state's shares are of its weight inside VASP's PAW spheres, and another division would give other shares.", "zero_of_the_shifts": "The blank only adds HfO₂ to HfO₂, which should shift nothing, yet its vacuum step lies 0.26 ± 0.05 V from that of the stack with no layer, for an unknown cause. So the zero of these shifts is unsure by about that much, and those from the blank were mostly more negative than the measured ones.", "threshold_shift_of_all_cells_V": {"mean": -0.372, "standard_error": 0.061, "cells": 125, "mean_from_the_stack_with_no_layer": -0.116}, "r2SCAN": {"vacuum_step_hafnia_less_silica_eV": -0.695, "slab_gap_eV": 1.135, "highest_filled_state_shares": {"O": 0.9, "Si": 0.0, "Hf": 0.05, "Gd": 0.01, "Ce": 0.05}, "lowest_empty_state_shares": {"O": 0.01, "Si": 0.0, "Hf": 0.0, "Gd": 0.0, "Ce": 0.99}, "threshold_shift_V": -1.081, "largest_force_left_eV_per_angstrom": 0.536, "dopants": {"Ce": {"effective_coordination_number": 4.58, "oxygen_bond_angstrom": 2.219, "share_of_its_oxygens_on_Si": 0.36, "share_of_its_oxygens_on_Hf": 0.68}, "Gd": {"effective_coordination_number": 6.07, "oxygen_bond_angstrom": 2.336, "share_of_its_oxygens_on_Si": 0.39, "share_of_its_oxygens_on_Hf": 0.44}}, "Si_O_Si_bridges": 42, "oxygens_on_one_Si": 12, "O_O_bonds": 0}, "structure_from_the_learned_potentials": {"cell_angstrom": [10.5, 10.5, 30.0], "elements": "O O Si O Si Si Si O O O O Si O O O O O O O Si O Si O Si O Si Si O O Si O Si O O O O O Si O O Si O Si Si O O Si O O O O Si Si O O O Si O Si O O O O O O O O Si O Si Si O O O O O Hf O O Hf Hf Hf O O Hf O O O O O Hf O O Hf Hf Hf Hf O O O O O Hf O Hf O O O Hf O O O O O O O Hf Hf Hf Hf Hf O Hf Hf O O O O O O Hf O O Hf O O O Hf O O Hf O O O O Gd Gd Ce O Ce O Ce O O Gd O O O Ce O O O Gd O O O", "tags": "1010111001001001011010101001001001000011101110100000010011100111011000101121211111112112222112121211112112212112222211111121211111112111122111111111111111111111111111", "positions_angstrom": [[3.771, 1.345, 10.17], [4.858, 1.587, 7.815], [5.008, 6.907, 9.672], [4.294, 5.002, 6.894], [0.209, 4.785, 11.986], [3.399, 1.099, 11.758], [4.006, 8.813, 13.015], [9.667, 4.363, 6.298], [8.791, 8.791, 8.441], [1.979, 1.716, 12.047], [9.619, 6.216, 7.961], [8.195, 3.984, 6.919], [4.23, 5.91, 10.71], [8.882, 0.385, 5.347], [7.023, 5.058, 6.563], [9.985, 4.149, 10.63], [2.601, 3.229, 6.082], [1.772, 4.287, 16.751], [6.638, 3.278, 13.424], [2.325, 1.642, 6.183], [3.242, 7.438, 12.598], [7.65, 1.052, 6.193], [9.824, 6.092, 12.413], [9.894, 7.629, 8.698], [7.83, 2.356, 10.73], [5.708, 5.776, 7.15], [1.197, 8.036, 6.422], [8.527, 3.976, 17.924], [0.794, 8.129, 8.019], [0.125, 5.529, 6.868], [5.838, 8.121, 10.329], [8.999, 10.402, 8.447], [2.305, 1.253, 7.786], [4.253, 4.897, 12.973], [0.942, 1.291, 5.44], [7.701, 0.554, 7.745], [5.988, 5.991, 8.738], [3.509, 1.893, 8.693], [7.133, 10.325, 11.333], [7.956, 7.861, 11.84], [3.301, 5.884, 12.11], [0.524, 9.231, 5.569], [6.667, 8.785, 11.573], [5.113, 9.2, 15.699], [0.092, 7.414, 14.919], [8.339, 3.732, 8.516], [10.232, 8.889, 14.326], [3.242, 3.494, 8.702], [4.696, 9.592, 7.259], [5.389, 7.23, 6.489], [7.774, 2.646, 6.14], [4.857, 0.524, 6.558], [4.173, 8.086, 7.166], [7.358, 4.777, 10.827], [3.883, 7.493, 8.66], [3.593, 0.827, 5.574], [8.452, 3.801, 10.144], [5.935, 7.834, 15.666], [9.542, 7.567, 11.806], [1.544, 5.079, 7.528], [6.196, 0.616, 5.659], [9.21, 1.077, 12.606], [4.628, 1.827, 12.564], [10.093, 7.497, 10.285], [0.556, 6.672, 5.801], [9.28, 0.376, 9.961], [1.789, 5.283, 11.837], [10.387, 0.167, 5.927], [2.803, 8.039, 6.306], [2.924, 4.26, 7.297], [8.406, 0.878, 11.249], [10.269, 0.291, 7.537], [2.538, 2.685, 21.963], [8.418, 0.886, 21.887], [6.045, 4.392, 22.83], [7.222, 5.648, 14.795], [1.771, 6.138, 23.806], [2.899, 0.861, 20.156], [4.302, 1.908, 17.475], [8.906, 4.631, 19.784], [5.7, 9.62, 19.067], [1.663, 2.563, 20.071], [10.026, 2.261, 15.548], [8.453, 7.866, 21.762], [9.456, 0.889, 23.584], [9.905, 5.009, 15.953], [1.901, 9.677, 18.269], [6.044, 0.891, 22.837], [8.242, 2.639, 23.931], [3.1, 7.89, 23.768], [6.933, 6.144, 22.211], [4.856, 3.922, 16.1], [3.968, 6.063, 17.712], [1.771, 9.635, 23.81], [3.705, 7.752, 21.677], [6.934, 2.64, 22.212], [8.86, 0.813, 19.802], [8.24, 6.134, 23.927], [5.368, 4.152, 18.909], [1.737, 2.238, 18.022], [6.709, 8.001, 18.646], [8.485, 4.408, 21.819], [9.458, 4.39, 23.571], [9.416, 1.428, 17.973], [5.21, 5.842, 15.656], [3.096, 0.888, 23.757], [0.019, 2.632, 22.868], [9.937, 9.427, 19.786], [6.934, 9.642, 22.215], [7.671, 2.591, 20.135], [4.99, 6.065, 21.178], [8.239, 9.636, 23.937], [0.018, 6.137, 22.871], [0.018, 9.635, 22.879], [6.043, 7.891, 22.838], [0.731, 4.385, 24.644], [3.99, 4.372, 21.875], [4.034, 0.924, 21.934], [3.492, 3.793, 17.79], [10.417, 3.286, 17.232], [1.367, 6.022, 15.739], [0.12, 3.698, 19.452], [9.456, 7.89, 23.58], [8.628, 7.938, 19.507], [3.098, 4.391, 23.756], [2.107, 7.928, 20.186], [2.64, 6.073, 21.986], [2.573, 9.633, 21.965], [7.282, 2.322, 15.86], [5.004, 2.62, 21.371], [2.814, 7.826, 18.282], [5.055, 9.821, 21.074], [0.73, 0.89, 24.653], [5.619, 6.221, 18.987], [7.337, 6.036, 20.184], [5.981, 0.028, 15.449], [1.333, 7.034, 17.35], [1.77, 2.637, 23.804], [0.729, 7.884, 24.651], [7.43, 9.779, 20.232], [1.372, 9.869, 20.221], [9.679, 6.342, 19.178], [0.27, 1.13, 20.511], [6.868, 0.508, 18.126], [0.642, 10.13, 14.839], [0.603, 1.563, 13.625], [8.319, 0.275, 16.295], [2.532, 0.597, 16.661], [3.429, 9.998, 12.094], [6.62, 2.805, 17.884], [4.463, 7.916, 19.567], [8.331, 7.01, 16.102], [6.586, 5.836, 17.249], [10.477, 3.758, 13.207], [8.556, 3.806, 14.541], [3.022, 4.062, 19.816], [3.263, 6.258, 15.171], [2.892, 1.592, 14.993], [5.702, 3.702, 11.719], [8.805, 8.555, 17.448], [10.3, 8.699, 12.683], [3.853, 9.174, 14.616], [5.19, 2.07, 14.794], [4.346, 9.29, 17.211], [5.618, 8.697, 12.806], [8.688, 9.1, 14.825]]}, "structure_after_r2SCAN": {"cell_angstrom": [10.5, 10.5, 30.0], "elements": "O O Si O Si Si Si O O O O Si O O O O O O O Si O Si O Si O Si Si O O Si O Si O O O O O Si O O Si O Si Si O O Si O O O O Si Si O O O Si O Si O O O O O O O O Si O Si Si O O O O O Hf O O Hf Hf Hf O O Hf O O O O O Hf O O Hf Hf Hf Hf O O O O O Hf O Hf O O O Hf O O O O O O O Hf Hf Hf Hf Hf O Hf Hf O O O O O O Hf O O Hf O O O Hf O O Hf O O O O Gd Gd Ce O Ce O Ce O O Gd O O O Ce O O O Gd O O O", "tags": "1010111001001001011010101001001001000011101110100000010011100111011000101121211111112112222112121211112112212112222211111121211111112111122111111111111111111111111111", "positions_angstrom": [[3.73, 1.347, 10.167], [4.858, 1.587, 7.815], [4.967, 6.847, 9.677], [4.294, 5.002, 6.894], [0.185, 4.67, 12.002], [3.172, 1.07, 11.681], [3.888, 8.78, 12.92], [9.667, 4.363, 6.298], [8.791, 8.791, 8.441], [1.667, 1.488, 11.838], [9.619, 6.216, 7.961], [8.195, 3.984, 6.919], [4.171, 5.818, 10.68], [8.882, 0.385, 5.347], [7.023, 5.058, 6.563], [9.932, 4.015, 10.661], [2.601, 3.229, 6.082], [1.405, 4.021, 16.66], [6.449, 2.926, 13.269], [2.325, 1.642, 6.183], [3.144, 7.416, 12.458], [7.65, 1.052, 6.193], [9.797, 6.0, 12.329], [9.894, 7.629, 8.698], [7.71, 2.291, 10.633], [5.708, 5.776, 7.15], [1.197, 8.036, 6.422], [8.202, 3.749, 17.846], [0.794, 8.129, 8.019], [0.125, 5.529, 6.868], [5.776, 8.052, 10.355], [8.999, 10.402, 8.447], [2.305, 1.253, 7.786], [4.336, 5.026, 13.034], [0.942, 1.291, 5.44], [7.701, 0.554, 7.745], [5.988, 5.991, 8.738], [3.509, 1.893, 8.693], [7.055, 10.258, 11.32], [7.897, 7.784, 11.824], [3.258, 5.846, 12.1], [0.524, 9.231, 5.569], [6.604, 8.718, 11.588], [4.842, 8.952, 15.608], [-0.209, 7.172, 14.847], [8.339, 3.732, 8.516], [10.008, 8.682, 14.333], [3.242, 3.494, 8.702], [4.696, 9.592, 7.259], [5.389, 7.23, 6.489], [7.774, 2.646, 6.14], [4.857, 0.524, 6.558], [4.173, 8.086, 7.166], [7.295, 4.692, 10.851], [3.883, 7.493, 8.66], [3.593, 0.827, 5.574], [8.398, 3.738, 10.14], [5.548, 7.535, 15.434], [9.491, 7.492, 11.779], [1.544, 5.079, 7.528], [6.196, 0.616, 5.659], [9.006, 1.136, 12.604], [4.237, 1.939, 12.548], [10.079, 7.491, 10.278], [0.556, 6.672, 5.801], [9.237, 0.354, 9.978], [1.79, 5.136, 11.892], [10.387, 0.167, 5.927], [2.803, 8.039, 6.306], [2.924, 4.26, 7.297], [8.287, 0.844, 11.218], [10.269, 0.291, 7.537], [2.2, 2.317, 21.787], [8.053, 0.529, 21.708], [5.684, 4.041, 22.639], [6.931, 5.369, 14.531], [1.409, 5.787, 23.616], [2.572, 0.507, 19.958], [4.017, 1.643, 17.226], [8.616, 4.354, 19.676], [5.395, 9.256, 18.916], [1.344, 2.21, 19.907], [9.735, 2.003, 15.484], [8.087, 7.516, 21.598], [9.094, 0.539, 23.393], [9.535, 4.757, 15.868], [1.566, 9.33, 18.116], [5.682, 0.54, 22.646], [7.88, 2.288, 23.74], [2.739, 7.539, 23.577], [6.572, 5.793, 22.02], [4.407, 3.724, 15.856], [3.513, 5.693, 17.701], [1.409, 9.284, 23.619], [3.375, 7.381, 21.518], [6.573, 2.29, 22.021], [8.544, 0.452, 19.675], [7.878, 5.783, 23.736], [5.047, 3.842, 18.704], [1.411, 1.925, 17.865], [6.404, 7.667, 18.408], [8.102, 4.074, 21.653], [9.096, 4.039, 23.381], [9.061, 1.19, 17.886], [4.845, 5.553, 15.249], [2.735, 0.537, 23.567], [-0.342, 2.281, 22.677], [9.608, 9.094, 19.633], [6.573, 9.291, 22.024], [7.33, 2.233, 19.998], [4.634, 5.71, 20.999], [7.878, 9.285, 23.746], [-0.343, 5.786, 22.68], [-0.344, 9.285, 22.689], [5.682, 7.541, 22.648], [0.369, 4.034, 24.453], [3.639, 4.023, 21.691], [3.681, 0.579, 21.76], [3.167, 3.532, 17.629], [10.083, 3.04, 17.164], [0.995, 5.716, 15.603], [-0.195, 3.366, 19.349], [9.094, 7.539, 23.389], [8.304, 7.611, 19.348], [2.737, 4.041, 23.565], [1.788, 7.578, 20.03], [2.289, 5.723, 21.816], [2.243, 9.293, 21.786], [6.989, 2.101, 15.764], [4.656, 2.265, 21.19], [2.454, 7.45, 18.174], [4.723, 9.488, 20.897], [0.369, 0.539, 24.462], [5.299, 5.901, 18.741], [6.985, 5.706, 19.982], [5.773, -0.256, 15.42], [0.974, 6.718, 17.213], [1.408, 2.286, 23.614], [0.368, 7.533, 24.461], [7.109, 9.389, 20.071], [1.044, 9.526, 20.067], [9.444, 6.056, 19.225], [-0.052, 0.78, 20.348], [6.567, 0.185, 18.034], [0.397, 9.898, 14.932], [0.486, 1.402, 13.634], [8.064, 0.056, 16.148], [2.231, 0.283, 16.594], [3.365, 9.984, 12.005], [6.359, 2.467, 17.834], [4.168, 7.585, 19.393], [7.93, 6.742, 15.904], [6.139, 5.551, 16.948], [10.451, 3.671, 13.242], [8.333, 3.491, 14.406], [2.7, 3.7, 19.66], [2.875, 6.041, 15.02], [2.587, 1.264, 14.859], [5.6, 3.582, 11.645], [8.553, 8.176, 17.304], [10.222, 8.611, 12.699], [3.608, 9.077, 14.506], [4.888, 1.821, 14.762], [4.06, 9.006, 17.094], [5.511, 8.665, 12.789], [8.432, 8.908, 14.676]]}, "run_times": ["melt and quench of 2 cells with the learned potential PET-MAD, 64 runs (166 atoms): 2,301 to 6,951 s each on 4 vCPUs (AMD EPYC, Intel Xeon).", "r²SCAN relaxation in VASP, 128 runs (166 atoms): 1,410 to 22,341 s each on 16 vCPUs (AMD EPYC, Intel Xeon).", "HSE06 single point in VASP, 4 runs (166 atoms): 1,555 to 2,785 s each on 16 vCPUs (AMD EPYC, Intel Xeon)."]}